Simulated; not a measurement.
{"material": "Al0.67Sc0.33N with P on 4.17% of the anion sites, stress-free", "wanted": "its permittivity, stiffness and piezoelectric constants", "series": ["Wurtzites with 2 P on anion sites, in a cell of 48 formula units, stress-free: the host changes", "Al0.67Sc0.33N with n P on anion sites, in a cell of 48 formula units, stress-free: the number n changes"], "method": "Plane-wave PAW DFT in our DFT code, at 0 K, in a neutral periodic cell of 48 formula units, Al32Sc16P2N46, with a smooth cutoff centred at 570 eV (510 in HSE06). Structures were searched with the learned potential PET-MAD, and relaxed on the forces of r²SCAN+rVV10. The cations are in one fixed quasi-random arrangement. Vacancies and guest anions are on the lowest sites that a search of the stress-free phase found. The cell's a and c are relaxed, and it keeps its hexagonal shape. Values in r²SCAN, PBEsol, LDA and HSE06 are each relaxed again in that functional, on its own lattice. Gaps are between the last filled and the first empty level on four k-points that include Γ, after a search for lower electronic states. Optical permittivities and Born charges are by perturbation theory, on k-points that our DFT code refines. The ions' harmonic response, the stiffness and the Berry phases are by finite differences on the k-point (¼, ¼, ¼), and in HSE06 on those four points.", "definitions": "Permittivities are relative and at fixed strain, stiffnesses are at fixed field, and piezoelectric constants are the proper ones. All are those of one domain, with no part from moving walls, hopping defects or a change of phase. Axis 3 is c, from a cation to the anion that it bonds along c, and the tensors are averaged about it. d33f = e33/C33 and e31f = e31 − e33·C13/C33 are a clamped film's, kt² = e33²/(e33² + ε₀·ε33·C33), and the sound speed is the longitudinal one at open circuit. The effective polar frequency is that at which one vibration with all the Born charges' strength would give the ions' part of the permittivity. The shifts are means along axis 3, for a field or a strain along it, and linearity is tested only there. Coordinations are Hoppe's effective ones.", "known_errors": ["Mean errors of r²SCAN+rVV10 against measurements at room temperature, with marks that were set beforehand: undoped wurtzites' stiffness, 5% on 15 values (mark 10%); undoped wurtzites' piezoelectric constants, 17% on 6 values (mark 20%); undoped wurtzites' static permittivity, 8% on 5 values (mark 15%); AlScN's stiffness, 5% on 14 values (mark 10%) and 8% on 6 changes with doping (mark 50%); AlScN's piezoelectric constants e, 10% on 11 values (mark 20%) and 22% on 2 changes with doping (mark 50%); AlScN's piezoelectric constants d, 13% on 7 values (mark 30%); d33 in wurtzite alloys other than AlScN, 57% on 4 values (mark 30%), which misses; their gain in d33, 37% on 6 changes with doping (mark 50%); AlN alloys' coupling, 36% on 7 values (mark 30%) and 65% on 2 changes with doping (mark 50%), which misses; AlN alloys' sound speed, 6% on 5 values (mark 7%) and 20% on 3 changes with doping (mark 50%); AlN alloys' static permittivity, 19% on 8 values (mark 20%); wurtzites' optical permittivity, 12% on 11 values (mark 10%) and 37% on 5 changes with doping (mark 50%), which misses.", "For AlN and its alloys alone, the sizes were off by these amounts: static permittivity −35 to +15% (9 values); constants e −13 to +24% (14 values); constants d −22 to +28% (9 values); coupling −4 to +94% (7 values); stiffness −16 to +14% (19 values); optical permittivity −6 to −3% (3 values).", "Most alloys' measured values are films' or resonators', and laboratories differ by up to about half, so that error may not all be the method's. Strained films, GaN's piezoelectric constants and hosts other than AlN, GaN and ZnO weren't checked against measurements.", "Against denser k-meshes, in three alloys, the semilocal permittivities, stiffnesses and e33 moved by 0.2% at most, and the shears' e by under 2%.", "In 8 polar cells VASP, along our DFT code's patterns of shifts, differed on average by 12.6% in the ions' part of ε33, 1.2% in e33 and 0.3% in C33.", "In 12 nitride alloys, the standard deviation between two or three quasi-random arrangements was 0 to 8% in e33, 1 to 12% in d33f and 0 to 5% in ε33."], "phases": {"wurtzite": {"static_permittivity_33": {"r²SCAN+rVV10": 12.92, "r²SCAN": 12.92, "PBEsol": 13.84, "LDA": 13.65, "HSE06": 12.68}, "static_permittivity_11": {"r²SCAN+rVV10": 9.86, "r²SCAN": 9.89, "PBEsol": 10.49, "LDA": 10.3, "HSE06": 9.65}, "optical_permittivity_33": {"r²SCAN+rVV10": 5.54, "r²SCAN": 5.52, "PBEsol": 6.11, "LDA": 6.08, "HSE06": 5.24}, "optical_permittivity_11": {"r²SCAN+rVV10": 5.17, "r²SCAN": 5.15, "PBEsol": 5.64, "LDA": 5.6, "HSE06": 4.92}, "e33_C_per_m2": {"r²SCAN+rVV10": 2.13, "r²SCAN": 2.05, "PBEsol": 2.23, "LDA": 2.35, "HSE06": 2.12}, "e31_C_per_m2": {"r²SCAN+rVV10": -0.63, "r²SCAN": -0.6, "PBEsol": -0.65, "LDA": -0.69, "HSE06": -0.61}, "e15_C_per_m2": {"r²SCAN+rVV10": -0.24, "r²SCAN": -0.23, "PBEsol": -0.26, "LDA": -0.27, "HSE06": -0.24}, "d33_pm_per_V": {"r²SCAN+rVV10": 14.8, "r²SCAN": 13.9, "PBEsol": 17.8, "LDA": 18.7, "HSE06": 14.7}, "d31_pm_per_V": {"r²SCAN+rVV10": -5.4, "r²SCAN": -5.0, "PBEsol": -6.5, "LDA": -6.8, "HSE06": -5.3}, "d15_pm_per_V": {"r²SCAN+rVV10": -2.6, "r²SCAN": -2.4, "PBEsol": -2.9, "LDA": -3.0, "HSE06": -2.5}, "d33f_pm_per_V": {"r²SCAN+rVV10": 9.18, "r²SCAN": 8.78, "PBEsol": 10.56, "LDA": 10.85, "HSE06": 9.17}, "e31f_C_per_m2": {"r²SCAN+rVV10": -1.74, "r²SCAN": -1.64, "PBEsol": -1.9, "LDA": -2.06, "HSE06": -1.72}, "thickness_coupling_kt2_percent": {"r²SCAN+rVV10": 14.6, "r²SCAN": 13.6, "PBEsol": 16.1, "LDA": 17.4, "HSE06": 14.8}, "C33_GPa": {"r²SCAN+rVV10": 232, "r²SCAN": 234, "PBEsol": 211, "LDA": 217, "HSE06": 232}, "C11_GPa": {"r²SCAN+rVV10": 301, "r²SCAN": 300, "PBEsol": 284, "LDA": 298, "HSE06": 303}, "C12_GPa": {"r²SCAN+rVV10": 148, "r²SCAN": 144, "PBEsol": 145, "LDA": 154, "HSE06": 146}, "C13_GPa": {"r²SCAN+rVV10": 121, "r²SCAN": 118, "PBEsol": 119, "LDA": 126, "HSE06": 120}, "C44_GPa": {"r²SCAN+rVV10": 95, "r²SCAN": 95, "PBEsol": 88, "LDA": 92, "HSE06": 96}, "sound_speed_along_c_km_per_s": {"r²SCAN+rVV10": 9.01, "r²SCAN": 9.01, "PBEsol": 8.67, "LDA": 8.75, "HSE06": 9.02}, "gap_eV": {"r²SCAN+rVV10": 2.64, "r²SCAN": 2.67, "PBEsol": 2.21, "LDA": 2.11, "HSE06": 3.36}, "lattice_constants_A": {"r²SCAN+rVV10": [3.287, 5.056], "r²SCAN": [3.291, 5.07], "PBEsol": [3.291, 5.045], "LDA": [3.266, 4.995], "HSE06": [3.288, 5.058]}, "what_explains_them_in_r²SCAN+rVV10": {"c_over_a": 1.538, "mean_u": 0.3935, "least_and_most_buckling_of_a_column_A": [0.05, 0.67], "volume_per_cation_site_A3": 23.66, "density_g_per_cm3": 3.347, "by_element": {"Al": {"coordination": 3.9, "bond_A": 1.91, "bader_charge_e": 2.49, "born_charge_11_33_e": [2.66, 2.71], "shift_against_N_pm_per_MV_per_cm": 0.26, "shift_against_N_pm_per_percent_of_strain": 0.95}, "Sc": {"coordination": 3.9, "bond_A": 2.094, "bader_charge_e": 1.88, "born_charge_11_33_e": [3.0, 3.37], "shift_against_N_pm_per_MV_per_cm": 0.44, "shift_against_N_pm_per_percent_of_strain": 2.13}, "N": {"coordination": 3.8, "bond_A": 1.948, "bader_charge_e": -2.29, "born_charge_11_33_e": [-2.81, -2.93]}, "P": {"coordination": 4.6, "bond_A": 2.374, "bader_charge_e": -2.09, "born_charge_11_33_e": [-1.86, -3.13], "shift_against_N_pm_per_MV_per_cm": 0.08, "shift_against_N_pm_per_percent_of_strain": 0.37}}, "largest_shear_stress_that_the_held_shape_leaves_GPa": 1.8, "vacancies'_and_guest_anions'_sites": [{"what": "P", "bonded_sites": ["Al", "Al", "Al", "Sc"]}, {"what": "P", "bonded_sites": ["Al", "Al", "Sc", "Sc"]}], "effective_polar_frequency_11_33_per_cm": [593, 496], "ions'_part_of_the_permittivity_33": {"linear": 7.38, "between fields of ±1 MV/cm": 7.36}, "with_the_ions_clamped": {"e33_C_per_m2": -0.53, "C33_GPa": 366}, "ions'_part_of_e33_C_per_m2": {"linear": 2.66, "between strains of ±0.5%": 2.66}}}}, "changes": {"from": "AlN with Sc on 33.3% of the cation sites, stress-free", "the wurtzite phase's static permittivity along c": {"r²SCAN+rVV10": -0.01, "r²SCAN": 0.03, "PBEsol": -0.07, "LDA": -0.11, "HSE06": -0.1, "methods_agree_on_the_sign": "too close to tell"}, "the wurtzite phase's e33, in C/m²": {"r²SCAN+rVV10": -0.39, "r²SCAN": -0.36, "PBEsol": -0.46, "LDA": -0.5, "HSE06": -0.41, "methods_agree_on_the_sign": "yes"}, "the wurtzite phase's d33 with its plane clamped, in pm/V": {"r²SCAN+rVV10": -2.88, "r²SCAN": -2.54, "PBEsol": -3.96, "LDA": -4.44, "HSE06": -3.0, "methods_agree_on_the_sign": "yes"}, "the wurtzite phase's thickness coupling kt², in %": {"r²SCAN+rVV10": -6.4, "r²SCAN": -5.7, "PBEsol": -7.9, "LDA": -9.0, "HSE06": -6.6, "methods_agree_on_the_sign": "yes"}, "the wurtzite phase's C33, in GPa": {"r²SCAN+rVV10": 23, "r²SCAN": 21, "PBEsol": 26, "LDA": 30, "HSE06": 24, "methods_agree_on_the_sign": "yes"}}, "r²SCAN+rVV10_structure_of_the_wurtzite_phase": {"cell_A": [[9.861, 0.0, 0.0], [0.0, 11.387, 0.0], [0.0, 0.0, 10.113]], "fractional_positions": {"Al": "0.9959 0.0098 0.0033; 0.1635 0.2473 0.0004; 0.9969 0.1617 0.2518; 0.9931 0.0070 0.5046; 0.1481 0.2584 0.5019; 0.9933 0.1696 0.7536; 0.1582 0.4182 0.7554; 0.9901 0.6686 0.2621; 0.1365 0.9133 0.2565; 0.9889 0.4969 0.5114; 0.9902 0.6645 0.7486; 0.1280 0.9076 0.7577; 0.3308 0.1954 0.2652; 0.5087 0.4137 0.2591; 0.5134 0.2534 0.4997; 0.3387 0.4969 0.0074; 0.5086 0.7411 0.0011; 0.5363 0.9051 0.2625; 0.5166 0.7478 0.5076; 0.5380 0.8965 0.7523; 0.8307 0.2448 0.9998; 0.6698 0.1615 0.2597; 0.6759 0.9980 0.5047; 0.8322 0.2477 0.5067; 0.6731 0.1642 0.7485; 0.8311 0.4095 0.7519; 0.6618 0.4940 0.0004; 0.8389 0.9205 0.2612; 0.6779 0.5007 0.5076; 0.8304 0.7510 0.5090; 0.6782 0.6614 0.7543; 0.8369 0.9219 0.7490", "Sc": "0.1572 0.4196 0.2410; 0.9919 0.4969 0.9862; 0.1591 0.7508 0.0060; 0.1581 0.7537 0.4943; 0.3338 0.9954 0.9494; 0.4982 0.2515 0.0022; 0.3375 0.0031 0.4539; 0.3276 0.1909 0.7274; 0.5074 0.4222 0.7437; 0.3418 0.6739 0.2459; 0.3316 0.4952 0.4908; 0.3329 0.6720 0.7481; 0.6712 0.0005 0.0018; 0.8305 0.4081 0.2501; 0.8320 0.7566 0.9943; 0.6783 0.6617 0.2498", "N": "0.9919 0.0031 0.1931; 0.1597 0.2417 0.1917; 0.9933 0.1680 0.4426; 0.1430 0.4171 0.4460; 0.9914 0.0072 0.6923; 0.1382 0.2629 0.6890; 0.9980 0.1716 0.9439; 0.1778 0.4116 0.9510; 0.9879 0.5160 0.1903; 0.1497 0.7517 0.2181; 0.9803 0.6569 0.4517; 0.1441 0.9277 0.4397; 0.9936 0.4988 0.7072; 0.1441 0.7504 0.7027; 0.9956 0.6665 0.9330; 0.1426 0.9214 0.9417; 0.5053 0.2515 0.2136; 0.3291 0.1963 0.4559; 0.5213 0.4152 0.4507; 0.5216 0.2487 0.6870; 0.3210 0.1769 0.9320; 0.4977 0.4252 0.9479; 0.3469 0.4919 0.2047; 0.5171 0.7574 0.1873; 0.3491 0.6763 0.4560; 0.5284 0.9054 0.4468; 0.3176 0.4944 0.6959; 0.5248 0.7415 0.6938; 0.3415 0.6611 0.9644; 0.5173 0.8939 0.9348; 0.6796 0.0004 0.2095; 0.8321 0.2326 0.1895; 0.6710 0.1626 0.4486; 0.8324 0.4109 0.4583; 0.6770 0.9995 0.6949; 0.8326 0.2472 0.6950; 0.6728 0.1703 0.9355; 0.8152 0.4039 0.9425; 0.6583 0.4895 0.1876; 0.8459 0.7632 0.2016; 0.6743 0.6629 0.4555; 0.8377 0.9163 0.4516; 0.6871 0.5056 0.6938; 0.8328 0.7548 0.7017; 0.6627 0.6533 0.9447; 0.8461 0.9293 0.9343", "P": "0.3411 0.0011 0.1993; 0.3350 0.9776 0.6949"}}, "run_times": ["one phase's search with PET-MAD, and its r²SCAN+rVV10 relaxations in our DFT code, 2 runs (96 atoms): 969 to 1,775 s each on 8 vCPUs (Intel Xeon).", "r²SCAN+rVV10 relaxations and responses to fields and strains, for 1 phase, in our DFT code (96 atoms): 1,888 s on 16 vCPUs (Intel Xeon).", "the phases relaxed again in r²SCAN, in our DFT code, with steps from PET-MAD (96 atoms): 32 s on 8 vCPUs (AMD EPYC).", "r²SCAN relaxations and responses to fields and strains, for 1 phase, in our DFT code (96 atoms): 2,395 s on 16 vCPUs (Intel Xeon).", "the phases relaxed again in PBEsol, in our DFT code, with steps from PET-MAD (96 atoms): 41 s on 8 vCPUs (AMD EPYC).", "PBEsol relaxations and responses to fields and strains, for 1 phase, in our DFT code (96 atoms): 894 s on 16 vCPUs (AMD EPYC).", "the phases relaxed again in LDA, in our DFT code, with steps from PET-MAD (96 atoms): 38 s on 8 vCPUs (AMD EPYC).", "LDA relaxations and responses to fields and strains, for 1 phase, in our DFT code (96 atoms): 449 s on 16 vCPUs (AMD EPYC).", "HSE06 relaxations and responses to fields and strains, for 1 phase, in our DFT code (96 atoms): 4,418 s on 16 vCPUs (AMD EPYC)."]}